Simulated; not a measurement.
{"formula": "CaGa2O4", "space_group": "Pna2_1", "property": "electric field gradients and quadrupole couplings", "method": {"name": "r²SCAN", "program": "dft", "known_error": "In our tests on 74 crystals, 83 quadrupole couplings of various elements lay typically 10% from the measured ones, and within 25% four times in five, though small ones can be far off."}, "notes": ["The gradients are for atoms at rest. Vzz is the tensor's principal value of largest size. A coupling is the size of eQVzz/h, for the isotope's tabulated quadrupole moment Q (Stone, IAEA, INDC(NDS)-0833, 2021). A site's number counts its element's sites in the structure's order.", "The remaining notes are on the crystal's structure and ground state.", "The gap in r²SCAN is typically 20 to 30% too narrow, by our tests."], "caution": "Some of these results are doubtful; see the notes after them.", "values": {"sites": {"Ca1": {"Vzz_1e21_V_per_m2": 1.86, "asymmetry": 0.6, "isotope": "43Ca", "quadrupole_coupling_size_MHz": 1.83, "highest_NQR_line_MHz": 0.378}, "Ca2": {"Vzz_1e21_V_per_m2": 4.26, "asymmetry": 0.56, "isotope": "43Ca", "quadrupole_coupling_size_MHz": 4.2, "highest_NQR_line_MHz": 0.871}, "Ga1": {"Vzz_1e21_V_per_m2": 2.62, "asymmetry": 0.24, "Vzz_axis": "at 76° to its shortest bond (to O)", "isotope": "69Ga", "quadrupole_coupling_size_MHz": 10.8, "highest_NQR_line_MHz": 5.46}, "Ga2": {"Vzz_1e21_V_per_m2": 5.22, "asymmetry": 0.46, "Vzz_axis": "at 65° to its shortest bond (to O)", "isotope": "69Ga", "quadrupole_coupling_size_MHz": 21.6, "highest_NQR_line_MHz": 11.2}, "Ga3": {"Vzz_1e21_V_per_m2": 5.97, "asymmetry": 0.55, "Vzz_axis": "at 71° to its shortest bond (to O)", "isotope": "69Ga", "quadrupole_coupling_size_MHz": 24.7, "highest_NQR_line_MHz": 13.0}, "Ga4": {"Vzz_1e21_V_per_m2": 6.55, "asymmetry": 0.13, "Vzz_axis": "at 69° to its shortest bond (to O)", "isotope": "69Ga", "quadrupole_coupling_size_MHz": 27.1, "highest_NQR_line_MHz": 13.6}, "O1": {"Vzz_1e21_V_per_m2": -6.01, "asymmetry": 0.97, "isotope": "17O", "quadrupole_coupling_size_MHz": 3.72, "highest_NQR_line_MHz": 0.989}, "O2": {"Vzz_1e21_V_per_m2": -6.39, "asymmetry": 1.0, "isotope": "17O", "quadrupole_coupling_size_MHz": 3.96, "highest_NQR_line_MHz": 1.05}, "O3": {"Vzz_1e21_V_per_m2": -6.65, "asymmetry": 0.96, "isotope": "17O", "quadrupole_coupling_size_MHz": 4.12, "highest_NQR_line_MHz": 1.1}, "O4": {"Vzz_1e21_V_per_m2": -6.14, "asymmetry": 0.98, "isotope": "17O", "quadrupole_coupling_size_MHz": 3.8, "highest_NQR_line_MHz": 1.01}, "O5": {"Vzz_1e21_V_per_m2": 5.85, "asymmetry": 0.92, "isotope": "17O", "quadrupole_coupling_size_MHz": 3.62, "highest_NQR_line_MHz": 0.971}, "O6": {"Vzz_1e21_V_per_m2": 7.48, "asymmetry": 0.48, "isotope": "17O", "quadrupole_coupling_size_MHz": 4.63, "highest_NQR_line_MHz": 1.33}, "O7": {"Vzz_1e21_V_per_m2": 6.42, "asymmetry": 0.92, "isotope": "17O", "quadrupole_coupling_size_MHz": 3.98, "highest_NQR_line_MHz": 1.07}, "O8": {"Vzz_1e21_V_per_m2": -6.31, "asymmetry": 0.95, "isotope": "17O", "quadrupole_coupling_size_MHz": 3.91, "highest_NQR_line_MHz": 1.04}}}, "structure": {"cell": {"a": 10.328, "b": 7.727, "c": 9.134}, "sites": [["Ca", "4a", 0.1144, 0.0028, 0], ["Ca", "4a", 0.1797, 0.4934, 0.0482], ["Ga", "4a", 0.094, 0.6853, 0.6717], ["Ga", "4a", 0.1165, 0.2839, 0.6729], ["Ga", "4a", 0.129, 0.6918, 0.3448], ["Ga", "4a", 0.1517, 0.2399, 0.3458], ["O", "4a", 0.0313, 0.4765, 0.6081], ["O", "4a", 0.0423, 0.2404, 0.8529], ["O", "4a", 0.0469, 0.1728, 0.1944], ["O", "4a", 0.092, 0.1339, 0.5157], ["O", "4a", 0.18, 0.6576, 0.8441], ["O", "4a", 0.1974, 0.4706, 0.3193], ["O", "4a", 0.2059, 0.7455, 0.5223], ["O", "4a", 0.2037, 0.7944, 0.1788]], "relaxed_in": "r²SCAN", "starting_structure": "a measured one from the Crystallography Open Database"}, "ground_state": {"method": "r²SCAN", "program": "dft", "energy_above_hull_meV_per_atom": 0, "magnetic_order": "none"}, "notes_on_the_results": {"notes": ["By Löwdin's projections, Ga2's p orbital along the axis of Vzz holds 0.41 electrons, and the two across it 0.44 each on average; Ga3's p orbital along the axis of Vzz holds 0.40 electrons, and the two across it 0.44 each on average; Ga4's p orbital along the axis of Vzz holds 0.40 electrons, and the two across it 0.44 each on average. These counts move charge from anions to cations, so they compare only between sites with like neighbours, and to about 0.03 electron. So small an imbalance says little about the gradient.", "Where the asymmetry is near 1, Vzz's sign and axis say little."]}, "run_times": {"this_property": ["r²SCAN single point with electric field gradients (56 atoms, 48 k-points): 33 s on 16 vCPUs (AMD EPYC).", "r²SCAN single point (56 atoms, 48 k-points): 40 s on 16 vCPUs (AMD EPYC).", "Together these used 19 vCPU-minutes."]}}